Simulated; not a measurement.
{"formula": "HfMnGa5", "space_group": "P4/mmm", "property": "plasma frequency and Fermi velocity", "method": {"name": "r²SCAN", "program": "The DFT code and BoltzTraP2 26.3.1", "known_error": "In our tests on 28 metals, its plasma frequencies missed the measured ones by 13% in the median and were mostly too high, most of all in the magnets Fe and FeSn, at 1.7 and 2.6 times the measured."}, "notes": ["BoltzTraP2 interpolated the bands from 11220 irreducible k-points. The sums over the Fermi surface are at 300 K, without spin–orbit coupling. The plasma frequency is Drude's, unscreened. All electrons are taken to have one mean free path λ, which isn't calculated. Correlations that make electrons heavier are left out.", "These are the figures of the magnetic order that is given, and can change much with that order.", "The remaining notes are on the crystal's structure and ground state.", "r²SCAN can give a metal moments that are too large, or that the real one lacks, and can choose the wrong order."], "values": {"plasma_frequency_eV": 3.33, "rms_fermi_velocity_1e5_m_per_s": 5.19, "resistivity_times_mean_free_path_1e-16_ohm_m2": 25.1, "lowest_plasma_frequency_eV": 2.91, "highest_plasma_frequency_eV": 4.04, "resistivity_times_mean_free_path_along_best_axis_1e-16_ohm_m2": 18.0, "resistivity_times_mean_free_path_along_worst_axis_1e-16_ohm_m2": 31.2}, "structure": {"cell": {"a": 4.144, "c": 6.706}, "sites": [["Hf", "1a", 0, 0, 0], ["Mn", "1b", 0, 0, 0.5], ["Ga", "1c", 0.5, 0.5, 0], ["Ga", "4i", 0, 0.5, 0.3005]], "relaxed_in": "r²SCAN", "starting_structure": "a calculated one from the Alexandria database"}, "ground_state": {"method": "r²SCAN", "program": "dft", "energy_above_hull_meV_per_atom": 37, "magnetic_order": "antiferromagnetic"}, "notes_on_the_results": {"notes": ["The plasma frequency is 2.91 eV in the ab plane and 4.04 along c, with a root mean square of 3.33. On their own k-mesh, these sums have 0.26 states per eV and atom at the Fermi level.", "The resistivity times λ is 31.2 × 10⁻¹⁶ Ω m² in the ab plane and 18.0 along c, with a harmonic mean of 25.1."]}, "run_times": {"this_property": ["r²SCAN single point with band energies, 29 runs (14 atoms, 392 k-points, spin-polarised): from 20 s (bands at 46 k-points) to 2.1 min (bands at 772 k-points) on 16 vCPUs, summing to 39 min.", "BoltzTraP2, band interpolation and Boltzmann transport, 5 runs (14 atoms): from 6 s (10 bands, 46 irreducible k-points) to 26 s (12 bands, 1,590 irreducible k-points) on 4 vCPUs (Intel Xeon), summing to 60 s.", "BoltzTraP2, band interpolation and Boltzmann transport, 2 runs (14 atoms, 12 bands): 60 s (3,864 irreducible k-points) and 11 min (11,220 irreducible k-points) on 32 vCPUs (AMD EPYC).", "Together these used 17 vCPU-hours."]}}